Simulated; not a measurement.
{"formula": "CaZn3O4", "space_group": "Cm", "property": "point defect", "of": {"defect": "O vacancy", "site": ["O", "2a", 0.3087, 0, 0.2922]}, "method": {"name": "r²SCAN supercell at one k-point, searched from several starting structures in PBEsol, corrected for its size, and set against HSE06's band edges", "program": "VASP 6.6.1, with our DFT code for the band edges and the permittivity, and pydefect 0.10.1 for the correction", "known_error": "Seven anion vacancies' levels were 0.6 eV from measured ones on average; formation energies were 0.5 eV off for Schottky and Frenkel pairs, nearly all in halides, and a like calculation of neutral oxygen vacancies was 0.8 eV off."}, "notes": ["The remaining notes are on the crystal's structure and ground state.", "The gap of an oxide of Zn, Cd, In or tetravalent Sn in r²SCAN is often half the real one."], "caution": "Some of these results are doubtful; see the notes after them.", "structure": {"cell": {"a": 12.103, "b": 3.374, "c": 5.784, "beta": 117.89}, "sites": [["Ca", "2a", 0, 0, 0], ["Zn", "2a", 0.2402, 0, 0.8913], ["Zn", "2a", 0.5006, 0, 0.4877], ["Zn", "2a", 0.7557, 0, 0.4133], ["O", "2a", 0.0552, 0, 0.6887], ["O", "2a", 0.3087, 0, 0.2922], ["O", "2a", 0.5742, 0, 0.2545], ["O", "2a", 0.7935, 0, 0.7895]], "relaxed_in": "r²SCAN", "starting_structure": "a calculated one from the Alexandria database"}, "values": {"host_band_gap_eV": 3.02, "stable_charges": [2, 0], "further_charges_may_be_stable": true, "transition_levels": [{"charges": "+2/0", "above_valence_band_eV": 2.52, "below_conduction_band_eV": 0.5}], "formation_energy_with_fermi_level_at_valence_band_top_eV": {"+2": -3.93, "0": 1.12}, "formation_energy_with_fermi_level_in_mid_gap_eV": -0.91, "growth_for_these_energies": {"favours_the_defect": "most", "chemical_potentials_from_elements_at_0_K_eV": {"O": -3.27}, "in_equilibrium_with": ["the phases into which the crystal would decompose, in its place", "elemental Zn", "solid ZnO from the Materials Project"]}, "opposite_growth": {"chemical_potentials_from_elements_at_0_K_eV": {"O": -1.1}, "in_equilibrium_with": ["the phases into which the crystal would decompose, in its place", "O₂ gas at 1000 K and 1 bar"], "adds_to_formation_energy_eV": 2.17}}, "ground_state": {"method": "r²SCAN", "program": "our DFT code", "energy_above_hull_meV_per_atom": 100, "magnetic_order": "none"}, "notes_on_the_results": {"notes": ["Charges from +2 to 0 were calculated, in a supercell of 72 atoms whose images lie 10.1 Å apart. There, at one mean-value k-point, away from Γ, VASP relaxed nine defect structures with PBEsol, and then, with r²SCAN, the best at each charge that the defect held. A relaxation stops, often at its first step in the second functional, once it is predicted to gain under 4 meV more in the first or 8 meV in the second, and that gain is counted. One that runs out of steps may have up to 50 meV left. The size correction (after Kumagai and Oba) uses a static permittivity of 8.8 to 9.5 by axis. Of three sites it is on the one that is lowest at a charge of +2, by 0.92 and 1.15 eV in PBEsol. Its other charges were started only there, and on another site its levels may differ. Of the four sites that O has, only three were calculated.", "Aligned by the mean electrostatic potential, HSE06's valence-band top lies 0.85 eV below r²SCAN's, and its conduction-band bottom 0.36 eV above r²SCAN's, whose gap is 1.81 eV with the supercell's settings. Unless it is said below, a deep level stays put while those edges move, so its depth changes by that edge's shift.", "The level (+2/0) takes more than one electron at once (negative U), and there the charge +1 lies 0.33 eV higher by a hydrogen-like estimate.", "At a charge of +2, its 4 nearest Zn (at first 2.05 Å away) move about 0.65 Å outwards. At a charge of 0, its 4 nearest Zn (at first 2.05 Å away) move by up to 0.4 Å outwards and 0.2 Å inwards.", "These energies put the crystal 100 meV per atom above its competing phases of other formulas, so it is taken as level with them, which narrows the chemical potentials' range or fixes them.", "No run was made at a negative charge, since the search stops where PBEsol shows no level of the defect's own for more electrons, so such a state isn't ruled out.", "O₂ is taken as no richer than at 1000 K and 1 bar, and all else is at 0 K. With the Fermi level less than 1.96 eV above the valence-band top its energy is below zero, so it would form until it had pushed the Fermi level back. No growth is in equilibrium with so unstable a crystal. Its own atoms' chemical potentials are on average 0.10 eV higher than those that are used, and one element's may be many times that, which would shift the formation energies, but not the levels.", "HSE06 often makes so wide a gap too narrow, by a few tenths of an eV or, in the widest, by over 2 eV, so levels may lie further from one edge or both than is given, and one just inside the true gap may be missed. The edges' error also passes into the formation energies of charged states, and of those with a shallow or localised carrier.", "The remaining notes are on the crystal's structure and ground state.", "Learned potentials relaxed some other structures of this formula and put them higher, and DFT didn't calculate them, so one may still be lower."]}, "run_times": {"this_property": ["Our DFT code, r²SCAN single point (8 atoms, 96 k-points): 8 s on 4 vCPUs (AMD EPYC).", "Our DFT code, HSE06 single point with band energies (8 atoms, 108 k-points, bands at 1 k-point): 39 s on 16 vCPUs (AMD EPYC).", "Our DFT code, r²SCAN single point with band energies (8 atoms, 225 k-points, bands at 4 k-points): 11 s on 4 vCPUs (AMD EPYC).", "Our DFT code, r²SCAN DFPT Γ-point phonons, permittivity and Born charges with their ground state (8 atoms, 135 k-points, further k-points of its own for the field's response): 37 s on 16 vCPUs (AMD EPYC).", "pydefect, finite-size charge corrections, 7 runs: 1 to 2 s each on 4 vCPUs (Intel Xeon), summing to 12 s.", "Its runs, timed or not, include those on the perfect crystal, and any on an element, but not those behind its hull of competing phases."]}}